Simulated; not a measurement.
{"formula": "Mg4HfAu5", "space_group": "P4/mmm", "property": "Mössbauer parameters", "of": {"nucleus": "197Au"}, "method": {"name": "r²SCAN", "program": "dft", "known_error": "Those of linear gold(I) were 11 to 38% too small, and those of square-planar gold(III) up to 1.9 mm/s off, most of all where the measured one is near zero. These runs use the DFT code's usual PAW data, as the ground state did."}, "notes": ["The hyperfine field rests on the calculated magnetic order, leaves out its orbital and dipolar parts, which can be as large, and isn't given as a value. It has hardly been tested at this nucleus, and may be several times off.", "Spin–orbit coupling is left out, which can move the gradients at and beside Hf and Au. In our tests it moved some heavy elements' by next to nothing, and Bi's in Bi₂Se₃ by over half.", "The gradients are those of the magnetic state, whose order, uneven filling of the orbitals or slight distortion can give a site a gradient or an asymmetry that the structure's symmetry forbids.", "The line was fitted to shifts from −1.47 to +2.45 mm/s, so one outside that range may be further off.", "The remaining notes are on the crystal's structure and ground state.", "r²SCAN can give a metal moments that are too large, or that the real one lacks, and can choose the wrong order."], "caution": "Some of these results are doubtful; see the notes after them.", "structure": {"cell": {"a": 3.237, "c": 17.048}, "sites": [["Mg", "2g", 0, 0, 0.2075], ["Mg", "2g", 0, 0, 0.4027], ["Hf", "1a", 0, 0, 0], ["Au", "1d", 0.5, 0.5, 0.5], ["Au", "2h", 0.5, 0.5, 0.1065], ["Au", "2h", 0.5, 0.5, 0.3053]], "relaxed_in": "r²SCAN", "starting_structure": "a calculated one from the Alexandria database"}, "values": {"sites": {"Au1": {"isomer_shift_mm_per_s": null, "quadrupole_splitting_mm_per_s": 0.18, "Vzz_1e21_V_per_m2": 1.71, "asymmetry": 0, "Vzz_axis": "along c", "contact_hyperfine_field_T": null}, "Au2": {"isomer_shift_mm_per_s": null, "quadrupole_splitting_mm_per_s": -0.08, "contact_hyperfine_field_T": null}, "Au3": {"isomer_shift_mm_per_s": null, "quadrupole_splitting_mm_per_s": -0.05, "Vzz_1e21_V_per_m2": -0.45, "asymmetry": 0, "Vzz_axis": "along c", "contact_hyperfine_field_T": null}}}, "ground_state": {"method": "r²SCAN", "program": "dft", "energy_above_hull_meV_per_atom": 19, "magnetic_order": "ferromagnetic", "kind_of_order_is_decided_in_this_method": false}, "notes_on_the_results": {"notes": ["The parameters are for atoms at rest. Velocities are for the γ ray of 77.3 keV. The splitting has the sign of eQVzz, for the ground level's tabulated quadrupole moment Q of +547 mb (Stone, IAEA, INDC(NDS)-0833, 2021). A site's number counts its element's sites in the structure's order.", "At Au1 the isomer shift comes out as +4.31 mm/s.", "At Au1, a coarser mesh of k-points changes the quadrupole splitting by 0.03 mm/s.", "At Au1 the calculation gives a contact hyperfine field of −2.5 T, counted as positive along the crystal's net spin moment.", "At Au2 the isomer shift comes out as +4.80 mm/s.", "At Au2, a coarser mesh of k-points changes the quadrupole splitting by 0.03 mm/s.", "So its gradient, in 10²¹ V/m², isn't given as a value: Vzz = −0.71 along c and η = 0.", "At Au2 the calculation gives a contact hyperfine field of −19.3 T, counted as positive along the crystal's net spin moment.", "At Au3 the isomer shift comes out as +4.29 mm/s.", "At Au3, a coarser mesh of k-points changes the quadrupole splitting by 0.01 mm/s.", "At Au3 the calculation gives a contact hyperfine field of +1.1 T, counted as positive along the crystal's net spin moment.", "By Löwdin's projections in the DFT code, Au1's d orbitals hold 9.83 electrons, and dxy + dx²−y² − (dxz + dyz)/2 − dz² is 0.00, with z along the axis of Vzz; Au2's d orbitals hold 9.66 electrons, and dxy + dx²−y² − (dxz + dyz)/2 − dz² is +0.01, with z along the axis of Vzz; Au3's d orbitals hold 9.83 electrons, and dxy + dx²−y² − (dxz + dyz)/2 − dz² is 0.00, with z along the axis of Vzz. These counts move charge from anions to cations, so they compare only between sites with like neighbours, and to about 0.03 electron. A positive imbalance makes Vzz more positive, but uneven p orbitals, which aren't counted, often outweigh it.", "The isomer shift is against a source in Pt, from the density at the nucleus by a straight line that is fitted to the measured shifts of 12 sites. It misses those by nearly a fifth of their range, so the shift isn't given as a value.", "The remaining notes are on the crystal's structure and ground state.", "The magnetic order is undecided, since the lowest states are too close to rank with confidence."]}, "run_times": {"this_property": ["r²SCAN single point with electric field gradients, 3 runs (10 atoms, 2,352 k-points, spin-polarised): 74 s to 1.9 min each on 16 vCPUs (Intel Xeon), summing to 4.5 min.", "r²SCAN search for the lowest filling of the orbitals with electric field gradients (10 atoms, 2,352 k-points, spin-polarised): 3.2 min on 16 vCPUs (Intel Xeon).", "r²SCAN single point with electric field gradients on a coarser k-mesh as a check, 3 runs (10 atoms, 1,024 k-points, spin-polarised): 2.1 to 3.7 min each on 4 vCPUs (Intel Xeon), summing to 8.1 min.", "r²SCAN search for the lowest filling of the orbitals with electric field gradients on a coarser k-mesh as a check (10 atoms, 1,024 k-points, spin-polarised): 3.5 min on 4 vCPUs (Intel Xeon).", "r²SCAN single point (10 atoms, 484 k-points, spin-polarised): 94 s on 4 vCPUs (AMD EPYC).", "Together these used 2.9 vCPU-hours."]}}